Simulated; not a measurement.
{"formula": "BaCu5Si2", "space_group": "Immm", "property": "orbital make-up of the electronic states", "method": {"name": "r²SCAN, with Löwdin's projections of the states", "program": "our DFT code", "known_error": "In our tests on 61 crystals, our DFT code and VASP agreed within 0.05 eV on a centre and 1 point on a share nine times in ten, but another choice of orbitals often changes a share by 10 to 60% of itself, and typically moves a centre by 0.1 eV, or by 0.3 for an early metal's d and 0.7 for a metal's p."}, "notes": ["Our DFT code projects the states on free atoms' orbitals, made orthogonal by Löwdin's method, and our own script averages over energy, so counts and shares are approximate.", "A shell's centre is the mean energy of the middle 80% of its filled states, over all its element's atoms, and its marks are the means around their 10% and 90% points. Its count includes its share of the bonds, so a formally empty shell has one too.", "Energies are from the Fermi level, and states are counted down to −12 eV, or −17 for Ba 5p and Si 3p. A shell may have gaps between its marks, so its centre is a mean and needn't be a level. Weight in a distant band can pull a mark far out, and the centre too.", "Densities of states are of both spins, and are converged to about 5%, except beside narrow peaks and in dips. Those at the Fermi level are averaged over about 0.1 eV, so beside a steep edge they take in its tail.", "The rest of the states lies in shells that aren't named, such as most elements' outer s, or in no orbital, as between the atoms. Most metals' empty p shells aren't projected on, so their neighbours' counts and shares take in part of that weight.", "The empty d shell of Ba is projected on for the shares, and not for the counts.", "The d shell of Ba is wide enough to take in part of the neighbours' states, so its weight at the Fermi level can be too high.", "These states are calculated without spin–orbit coupling, which would split Ba 5p."], "values": {"filled_shells": {"Ba 5p": {"electrons_per_atom": 6.0, "centre_eV": -13.57, "lower_mark_eV": -13.8, "upper_mark_eV": -12.6}, "Cu 3d": {"electrons_per_atom": 9.8, "centre_eV": -3.25, "lower_mark_eV": -4.5, "upper_mark_eV": -2.3}, "Si 3p": {"electrons_per_atom": 3.8, "centre_eV": -3.36, "lower_mark_eV": -6.0, "upper_mark_eV": -0.7}}, "states_at_the_fermi_level_per_eV_per_atom": 0.29, "mean_states_per_eV_per_atom_in_ranges_from_the_fermi_level": {"−1.5 to 0 eV": 0.45, "−0.3 to 0 eV": 0.32, "0 to 0.3 eV": 0.31, "0 to 1.5 eV": 0.32}, "shares_at_the_fermi_level_percent": {"Si 3p": 28, "Ba 5d": 24, "Cu 3d": 19, "the rest": 30}, "states_at_the_fermi_level_per_eV_per_atom_of_its_element": {"Ba 5d": 0.55, "Cu 3d": 0.087, "Si 3p": 0.33}}, "structure": {"cell": {"a": 4.055, "b": 6.799, "c": 10.04}, "sites": [["Ba", "2a", 0, 0, 0], ["Cu", "2d", 0.5, 0, 0.5], ["Cu", "8l", 0, 0.1784, 0.3171], ["Si", "4j", 0.5, 0, 0.2701]], "relaxed_in": "r²SCAN", "starting_structure": "a calculated one from the Alexandria database"}, "ground_state": {"method": "r²SCAN", "program": "our DFT code", "energy_above_hull_meV_per_atom": 89, "magnetic_order": "none"}, "notes_on_the_results": {"notes": ["Within 1.5 eV of the Fermi level the density of states, per eV and atom and averaged over about 0.1 eV, is highest (0.64) at −1.20 eV. Within 1.5 eV of the Fermi level it is lowest (0.24) at the upper end of that range."]}, "run_times": {"this_property": ["Our DFT code, r²SCAN single point with density of states, 2 runs (8 atoms, 10×10×10 k-mesh, 19×19×19 k-mesh for the density of states): 50 to 55 s each on 16 vCPUs (AMD EPYC).", "Of these, the runs added for the analysis of the shells (methods run: r²SCAN) used 15 vCPU-minutes.", "Of these, the runs added for the analysis of the Fermi level (methods run: r²SCAN) used 13 vCPU-minutes.", "A calculation may also rest on runs that weren't added for it."]}}